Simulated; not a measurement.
{"subject": "Segregation of Sb in place of Si to the (114)[1-10] symmetric tilt boundary of MoSi2 (C11b)", "series": ["Guests in place of Si at the (114)[1-10] symmetric tilt boundary of MoSi2 (C11b), in which the guest changes", "Sb in place of Si at the grain boundaries of MoSi2 (C11b), in which the boundary changes"], "method": "Plane-wave PAW r²SCAN, at a cutoff of 450 eV, with no spin–orbit coupling, zero-point energy or entropy. The periodic cell has 144 sites and one guest for every 0.81 nm² of the boundary, 9.1 Å from its images. Its size is fixed, and its second boundary, whose atoms are held, is 12.0 Å away. The learned potential PET-MAD proposed forms at the boundary from 63 starts. r²SCAN relaxed 7 of those forms, mostly the likeliest to be lowest. The perfect crystal, in a cell of 81 sites, was searched likewise. Throughout, the perfect crystal included, the guest replaces one Si atom. It may prefer another sort of site, which isn't compared here. A guest beside a vacancy wasn't tried, and a large one may lie lower there. Relaxations ran to 0.015 eV/Å, looser than the program's default, on 4 k-points with a Gaussian smearing of 0.25 eV. Each energy is a single point on 29 k-points, at a smearing of 0.15 eV, with a search for lower electronic states, extrapolated to no smearing. In those the program solves a few k-points and interpolates to the rest, which isn't its default, and the search's trials take a coarser mesh. The other cells' meshes are about as dense. The other methods are such single points on r²SCAN's lowest structures, scaled to their own volume of MoSi2: PBEsol (300 eV, lengths × 0.9978) and RPBE (300 eV, lengths × 1.0101). Neighbours are an element's atoms up to 1.25 times as far as its nearest. A Bader charge is left out where the program warned that the basins are ill-defined. A segregation energy is a form's energy less that of the guest's lowest form in the perfect crystal, so a negative one means that the boundary binds it. The perfect crystal's lowest form was also relaxed in r²SCAN in a cell of 432 sites. That changes its lowest energy by -0.06 eV in r²SCAN, -0.06 eV in PBEsol and -0.06 eV in RPBE, and the segregation energies count from there. Whether the guest would dissolve or precipitate isn't tested.", "known_errors": "In our tests on 6 cases in conducting compounds, twice the area moved the lowest segregation energy by 0.03 eV on average (3% of the mean size, and at most 0.05 eV), and the change in the work of separation by 0.02 eV on average (2% of the mean size, and at most 0.03 eV). Harder searches on other potentials found a form over 0.05 eV lower, in the bulk or at the boundary, in 1 of 20 random cases, and on the faces in 1 of 20. The wider cells were of NiAl, RuAl and TiN, the searches were in those, ZrN and TaN, and neither had a silicide or an antisite. In MoSi2 and WSi2 a defect's energy can converge slowly with the cell's size. So a weak binding's sign may differ at a lower coverage. ", "lab_check": "Too few measurements could be compared to pass or fail our segregation energies in conducting compounds. Against the only one, a loosely measured free energy in NiAl, r²SCAN bound the guest too strongly, by 438% of the measured size.", "clean_boundary": {"method": "r²SCAN", "crystal": "C11b", "disorientation_deg": 81.73, "energy_J_m2": 1.927, "excess_volume_A": 0.18, "work_of_separation_J_m2": 3.55, "roomiest_hole_radius_A": 2.0, "roomiest_hole_radius_in_the_bulk_A": 1.73, "repeat_in_coincidence_cells": 1, "found_by": "A search of 1,201 trials on interatomic potentials, ranked by the learned PET-MAD, varied the grains' slide, the boundary's number of atoms and its repeat, at the crystal's composition. r²SCAN relaxed the lowest candidates, and this is the lowest of those that ended soundly, or the simplest that ties with it."}, "in_the_perfect_crystal": [{"form": "in place of Si", "r²SCAN": {"site_without_the_guest": {"neighbours": "9 Si at a mean 2.88 Å and 5 Mo at a mean 2.60 Å", "Voronoi_volume_A3": 13.4}, "guest_to_neighbours_A": {"Mo": [2.65, 2.67, 2.67, 2.67, 2.67], "Si": [2.69, 2.72, 2.72, 2.72, 2.72, 3.22, 3.22, 3.22, 3.22]}, "guest_Voronoi_volume_A3": 14.5, "largest_move_of_the_host_A": 0.11, "guest_Bader_charge_e": -0.04}}], "at_the_boundary": [{"form": "in place of Si, 1.0 Å from the plane (the roomiest site)", "such_places_per_nm2": 3.69, "r²SCAN": {"site_without_the_guest": {"neighbours": "3 Si at a mean 2.56 Å and 5 Mo at a mean 2.65 Å", "Voronoi_volume_A3": 14.9}, "guest_off_that_site_A": 0.54, "guest_to_neighbours_A": {"Mo": [2.73, 2.77, 2.87, 2.94, 3.1, 3.19, 3.35], "Si": [2.79, 2.86, 2.93, 3.01, 3.11, 3.2, 3.42, 3.45, 3.47]}, "guest_Voronoi_volume_A3": 17.9, "largest_move_of_the_host_A": 1.15, "guest_Bader_charge_e": -0.06, "segregation_energy_eV": -0.91}}, {"form": "in place of Si, 2.0 Å from the plane", "such_places_per_nm2": 3.69, "r²SCAN": {"site_without_the_guest": {"neighbours": "5 Mo at a mean 2.62 Å and 8 Si at a mean 2.91 Å", "Voronoi_volume_A3": 14.4}, "guest_to_neighbours_A": {"Mo": [2.61, 2.66, 2.67, 2.77, 2.8], "Si": [2.77, 2.8, 2.82, 2.84, 2.9, 3.25, 3.27, 3.28, 3.31]}, "guest_Voronoi_volume_A3": 15.9, "largest_move_of_the_host_A": 0.18, "guest_Bader_charge_e": -0.08, "segregation_energy_eV": -0.8}}, {"form": "in place of Si, 3.0 Å from the plane", "such_places_per_nm2": 3.69, "r²SCAN": {"site_without_the_guest": {"neighbours": "5 Mo at a mean 2.62 Å and 9 Si at a mean 2.86 Å", "Voronoi_volume_A3": 13.4}, "guest_to_neighbours_A": {"Mo": [2.64, 2.67, 2.67, 2.71, 2.73], "Si": [2.73, 2.74, 2.76, 2.76, 2.85, 3.13, 3.16, 3.21, 3.24]}, "guest_Voronoi_volume_A3": 14.9, "largest_move_of_the_host_A": 0.38, "guest_Bader_charge_e": -0.09, "segregation_energy_eV": -0.18}}, {"form": "in place of Si, 3.5 Å from the plane", "such_places_per_nm2": 3.69, "r²SCAN": {"site_without_the_guest": {"neighbours": "5 Si at a mean 2.60 Å and 5 Mo at a mean 2.61 Å", "Voronoi_volume_A3": 13.3}, "guest_to_neighbours_A": {"Mo": [2.66, 2.66, 2.67, 2.68, 2.7], "Si": [2.66, 2.67, 2.71, 2.72, 2.74, 3.2, 3.21, 3.22, 3.22]}, "guest_Voronoi_volume_A3": 14.4, "largest_move_of_the_host_A": 0.12, "guest_Bader_charge_e": -0.05, "segregation_energy_eV": -0.05}}, {"form": "in place of Si, 1.6 Å from the plane", "such_places_per_nm2": 3.69, "r²SCAN": {"site_without_the_guest": {"neighbours": "6 Si at a mean 2.61 Å and 4 Mo at a mean 2.60 Å", "Voronoi_volume_A3": 13.4}, "guest_to_neighbours_A": {"Si": [2.56, 2.72, 2.73, 2.75, 2.78, 2.83, 3.19], "Mo": [2.62, 2.65, 2.68, 2.86]}, "guest_Voronoi_volume_A3": 15.3, "largest_move_of_the_host_A": 0.34, "guest_Bader_charge_e": -0.11, "segregation_energy_eV": 0.0}}, {"form": "in place of Si, 0.7 Å from the plane", "such_places_per_nm2": 3.69, "r²SCAN": {"site_without_the_guest": {"neighbours": "6 Si at a mean 2.61 Å and 4 Mo at a mean 2.59 Å", "Voronoi_volume_A3": 13.4}, "guest_to_neighbours_A": {"Si": [2.53, 2.59, 2.67, 2.71, 2.9, 3.03], "Mo": [2.63, 2.7, 2.7, 2.77]}, "guest_Voronoi_volume_A3": 15.4, "largest_move_of_the_host_A": 0.3, "guest_Bader_charge_e": -0.15, "segregation_energy_eV": 0.05}}, {"form": "in place of Si, 1.7 Å from the plane (the tightest site)", "such_places_per_nm2": 3.69, "r²SCAN": {"site_without_the_guest": {"neighbours": "5 Si at a mean 2.57 Å and 5 Mo at a mean 2.61 Å", "Voronoi_volume_A3": 13.1}, "guest_to_neighbours_A": {"Si": [2.51, 2.6, 2.68, 2.76, 2.87], "Mo": [2.66, 2.67, 2.7, 2.7, 2.71]}, "guest_Voronoi_volume_A3": 14.7, "largest_move_of_the_host_A": 0.26, "segregation_energy_eV": 0.36}}], "lowest_form": {"segregation_energy_eV": {"r²SCAN": -0.91, "PBEsol": -0.94, "RPBE": -0.98}, "agreement": "The methods agree on the sign. In r²SCAN, PBEsol and RPBE the boundary binds the guest. They span 0.07 eV, or 7% of the largest."}, "cohesion": {"method": "The cell is parted at the weakest cut that was found for the clean boundary (others may be as weak) by 13 Å of vacuum, with a dipole correction, and relaxed. The change in the work of separation is the guest's energy on the faces less that in its lowest form at the boundary (Rice and Wang's measure), so a positive one strengthens it and a negative one embrittles it. This is ideal brittle parting, with no plasticity, and it matters only as far as the guest gathers there. r²SCAN relaxed 3 of the potential's forms on the faces.", "lab_check": "Too few measurements could be compared to pass or fail our changes to cohesion in conducting compounds. r²SCAN had the right sign for 0 of 2 guests that mechanical tests find to strengthen NiAl's boundaries, or for 2 of 2 with the guest left where the cut finds it. No other compound was checked.", "doubts": ["Some of these results are doubtful; see the notes after them."], "with_the_guest_in_its_lowest_form_on_or_just_under_either_face": {"form": "in place of Si, 0.4 Å beyond the outermost plane of a face", "r²SCAN": {"site_without_the_guest": {"neighbours": "2 Si at a mean 2.51 Å and 3 Mo at a mean 2.62 Å"}, "guest_off_that_site_A": 0.4, "guest_to_neighbours_A": {"Si": [2.7, 2.92, 3.3, 3.31], "Mo": [2.82, 2.85, 2.9]}, "largest_move_of_the_host_A": 0.43, "guest_Bader_charge_e": -0.17, "change_in_work_function_eV": -0.26, "segregation_energy_eV": -3.17}, "change_in_work_of_separation_eV_per_guest": {"r²SCAN": -2.26, "PBEsol": -2.03, "RPBE": -2.01}, "at_this_coverage": {"r²SCAN": {"J_m2": -0.45, "percent_of_the_clean_work": -12.6}}, "agreement": "The methods agree on the sign. In r²SCAN, PBEsol and RPBE it lowers the work of separation of the boundary. They span 0.25 eV, or 11% of the largest."}, "with_the_guest_left_where_that_cut_finds_it": "the same form", "notes_on_the_results": {"doubts": ["Relaxed again without the guest, the host of the lowest form on the faces ends in another form, 0.39 eV below the clean parted cell in r²SCAN. The guest's energies there count from that host. If it takes that form only once the guest has gone, they're too high by as much.", "In r²SCAN, on the faces, the cell without the guest is magnetic, which may be an artefact.", "So its faces are metastable, and the value of a guest that disturbs them is unsure by up to about 0.4 eV."]}}, "structure": {"about": "The lowest form at the boundary, relaxed in r²SCAN, in Å, from the guest outwards. The boundary is normal to z.", "cell": [[6.792, -5.982, 0.0], [6.792, 5.982, 0.0], [0.0, 0.0, 24.034]], "atoms": "Sb 0.00 0.00 0.00; Mo 0.01 2.72 -0.05; Mo -1.97 0.88 -1.73; Si -0.03 -2.58 1.08; Si 2.69 -0.97 -0.09; Mo 2.23 0.92 1.55; Si 0.19 -2.63 -1.27; Mo -2.36 0.92 1.49; Si -0.08 1.74 2.46; Mo -0.05 -0.81 2.99; Si 0.28 1.63 -2.63; Mo 2.54 0.84 -1.75; Si -3.03 -0.93 -0.40; Mo 0.26 -0.91 -3.22; Si -2.28 -1.62 1.97; Si 2.17 -1.68 2.10; Si -1.92 -1.77 -2.28; Si 2.47 -1.73 -2.28; Mo -2.20 -3.30 -0.07; Mo 2.38 -3.35 -0.08; Si -2.13 3.31 -1.35; Si 2.33 3.25 -1.31; Si 2.21 3.41 1.10; Si -2.26 3.40 1.12; Si 4.48 0.32 0.53; Si 2.20 0.06 3.96; Si -2.32 0.05 3.93; Si -1.99 -0.03 -4.13; Si -0.03 4.34 2.03; Si -4.80 0.17 0.47; Si 0.31 4.28 -2.27; Si -0.06 -3.37 3.51; Si 2.54 -0.03 -4.15; Si 2.20 2.62 3.51; Si -1.99 2.52 -3.71; Si -2.32 2.61 3.51; Si -0.07 0.92 4.95; Si 0.27 -3.47 -3.68; Si -0.57 5.08 -0.27; Si 2.57 2.50 -3.69; Si 0.29 0.82 -5.14; Si -4.26 1.61 -2.59; Mo -0.09 -5.05 1.55; Mo -4.25 -0.91 -3.18; Mo 0.31 -5.11 -1.68; Si 4.46 1.79 2.51; Mo 4.47 -0.80 3.00; Si -4.56 1.75 2.47; Mo -4.59 -0.79 2.96; Mo 2.20 -2.51 4.46; Mo -2.34 -2.49 4.45; Mo -0.07 3.47 4.45; Si -0.07 -1.64 5.42; Si 4.80 1.61 -2.55; Mo -1.98 -2.62 -4.64; Mo 0.29 3.37 -4.64; Mo 4.79 -0.91 -3.20; Si 0.29 -1.75 -5.61; Mo 2.54 -2.62 -4.64; Mo 2.19 1.77 5.92; Mo -2.34 1.77 5.92; Mo -1.97 1.67 -6.13; Si -4.24 0.82 -5.12; Si 4.46 0.92 4.97; Si -4.60 0.92 4.96; Mo 2.56 1.66 -6.13; Si 2.18 -0.80 6.46; Si -2.34 -0.80 6.45; Si -1.97 -0.90 -6.62; Si 4.82 0.83 -5.13; Si 2.56 -0.90 -6.63; Si 4.46 -1.65 5.44; Si -4.23 -1.75 -5.59; Mo -0.08 -4.21 5.93; Si -1.98 4.24 -5.60; Si -4.60 -1.65 5.43; Si -0.08 2.61 6.92; Mo -0.08 0.07 7.41; Mo 0.29 -4.32 -6.12; Si 0.30 2.51 -7.09; Mo 0.30 -0.05 -7.61; Si -6.51 -0.02 -4.12; Si 6.73 0.05 3.96; Si 2.18 -3.37 6.93; Si -2.35 -3.37 6.92; Si -1.97 -3.48 -7.09; Si -0.08 5.18 6.46; Si 2.56 -3.48 -7.09; Si -0.09 -2.52 7.92; Si 0.30 5.08 -6.62; Si 0.30 -2.61 -8.10; Mo 4.45 0.07 7.42; Si 2.17 0.93 8.36; Mo -4.23 -0.05 -7.60; Mo -4.61 0.07 7.41; Si -2.36 0.93 8.36; Si -1.96 0.82 -8.54; Si 2.18 3.46 7.92; Si -2.35 3.46 7.92; Si 2.57 0.82 -8.54; Si -1.97 3.37 -8.10; Mo 4.83 -0.05 -7.60; Si 2.56 3.37 -8.10; Mo 2.18 -1.63 8.86; Mo -2.34 -1.63 8.85; Mo -1.96 -1.76 -9.08; Mo 2.56 -1.76 -9.08; Si -0.10 1.84 9.46; Si 0.32 1.67 -9.58; Si -0.09 -5.05 8.36; Si -0.13 -0.82 9.77; Mo -0.08 4.35 8.86; Si 0.30 -5.16 -8.54; Mo 0.30 4.23 -9.08; Si 0.27 -0.92 -10.03; Si -4.21 1.67 -9.58; Si 4.43 1.84 9.46; Si -4.63 1.84 9.46; Si 4.40 -0.82 9.77; Si -4.66 -0.82 9.77; Si 4.84 1.67 -9.58; Mo 2.14 2.58 10.35; Mo -0.13 -3.40 10.35; Mo -2.39 2.58 10.35; Si -4.25 -0.92 -10.03; Si -2.15 0.16 10.73; Mo -1.92 2.50 -10.53; Si 2.38 0.16 10.73; Mo 0.35 -3.48 -10.53; Si -1.97 -0.01 -10.93; Mo 2.61 2.50 -10.53; Si 4.80 -0.92 -10.03; Si 2.56 -0.01 -10.93; Si 0.92 -1.63 11.70; Mo 0.17 0.77 11.95; Si -1.76 -2.75 -11.60; Si 0.50 3.24 -11.60; Si 0.11 -5.83 10.73; Si 2.77 -2.75 -11.60; Si -3.61 -1.63 11.70; Si -1.35 4.35 11.70; Si -6.49 -0.01 -10.93; Mo -4.36 0.77 11.95; Mo 4.69 0.77 11.95"}, "run_times": ["relaxations with the learned potential PET-MAD, which propose the guest's sites, 3 runs (81 to 144 atoms): 28 to 267 s each on 16 vCPUs (AMD EPYC).", "r²SCAN relaxation, 17 runs (81 to 144 atoms): 65 to 2,243 s each on 8 vCPUs (AMD EPYC, Intel Xeon).", "r²SCAN single point, with a search for lower electronic states, in the DFT code, 4 runs (81 atoms): 207 to 302 s each on 8 vCPUs (AMD EPYC).", "PBEsol stresses of the perfect crystal, for its lattice, in the DFT code (3 atoms): 20 s on 16 vCPUs (AMD EPYC).", "PBEsol single point, with a search for lower electronic states, in the DFT code, 4 runs (81 atoms): 78 to 132 s each on 8 vCPUs (AMD EPYC).", "RPBE stresses of the perfect crystal, for its lattice, in the DFT code (3 atoms): 19 s on 16 vCPUs (AMD EPYC).", "RPBE single point, with a search for lower electronic states, in the DFT code, 4 runs (81 atoms): 90 to 111 s each on 8 vCPUs (AMD EPYC).", "r²SCAN single point, with a search for lower electronic states, in the DFT code, 4 runs (144 to 432 atoms): 26 to 69 s each on one H100.", "r²SCAN single point, with a search for lower electronic states, in the DFT code, 7 runs (144 atoms): 300 to 491 s each on 16 vCPUs (AMD EPYC, Intel Xeon).", "PBEsol single point, with a search for lower electronic states, in the DFT code (144 atoms): 110 s on 16 vCPUs (AMD EPYC).", "PBEsol single point, with a search for lower electronic states, in the DFT code, 4 runs (144 atoms): 15 to 22 s each on one H200.", "RPBE single point, with a search for lower electronic states, in the DFT code (144 atoms): 138 s on 16 vCPUs (AMD EPYC).", "RPBE single point, with a search for lower electronic states, in the DFT code, 3 runs (144 to 432 atoms): 22 to 32 s each on one H100.", "r²SCAN relaxation, in which at least one calculation stopped for want of memory, 2 runs: 627 to 1,363 s each on 8 vCPUs (AMD EPYC).", "r²SCAN relaxation, 2 runs (144 atoms): 21 to 26 s each on one H200.", "r²SCAN single point, with a search for lower electronic states, in the DFT code, 3 runs (144 atoms): 41 to 65 s each on one H200.", "RPBE single point, with a search for lower electronic states, in the DFT code, 3 runs (144 atoms): 25 to 39 s each on one H200.", "rev-vdW-DF2 stresses of the perfect crystal, for its lattice, in the DFT code (3 atoms): 36 s on 16 vCPUs (Intel Xeon).", "rev-vdW-DF2 single point, with a search for lower electronic states, in the DFT code, 2 runs (81 atoms): 112 to 117 s each on 8 vCPUs (AMD EPYC).", "r²SCAN relaxation (432 atoms): 17 s on one H100.", "PBEsol single point, with a search for lower electronic states, in the DFT code, 2 runs (432 atoms): 20 to 35 s each on one H100.", "rev-vdW-DF2 single point, with a search for lower electronic states, in the DFT code, 2 runs (432 atoms): 22 to 34 s each on one H100."]}